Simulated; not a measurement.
{"formula": "VMoO5", "space_group": "P4/n", "property": "the gap and the moments in a hybrid functional", "method": {"name": "a hybrid functional, starting from the crystal as relaxed in r²SCAN+U+rVV10 (U = 1 eV on V and 2.7 eV on Mo)", "program": "dft", "settings": {"hybrid": "r2SCANh"}, "run_in": "r²SCANh", "as_run": ["The DFT code calculated the crystal as relaxed in r²SCAN+U+rVV10, with no atom moved and in its magnetic order, in r²SCANh, which has 10% exact exchange at every range, with the rest of exchange and correlation from r²SCAN."], "in_general": "Bands and any moments are made self-consistent in the hybrid from the ground state's magnetic order, with atoms held and without spin–orbit coupling. The less a crystal screens, the more exact exchange it needs. In our tests against 125 nonmagnetic solids' measured gaps, HSE06 was mostly nearer where PBE0 gave under 5 eV, which averaged 0.5 too wide. PBE0 was nearer above. Beyond 6.5 eV both fell short. The DFT code gives the levels and the moments, and our own scripts find the band edges among them."}, "values": {"band_gap_by_r²SCANh_in_eV": 2.52}, "structure": {"origin_choice": 2, "cell": {"a": 6.552, "c": 4.127}, "sites": [["V", "2c", 0.25, 0.25, 0.3434], ["Mo", "2a", 0.25, 0.75, 0], ["O", "2c", 0.25, 0.25, 0.7325], ["O", "8g", 0.0367, 0.6911, 0.7563]], "relaxed_in": "r²SCAN+U+rVV10 (U = 1 eV on V and 2.7 eV on Mo)", "starting_structure": "a measured one from the Crystallography Open Database"}, "notes_on_the_results": {"notes": ["The DFT code calculated the crystal as relaxed in r²SCAN+U+rVV10, with no atom moved and in its magnetic order, in r²SCANh, which has 10% exact exchange at every range, with the rest of exchange and correlation from r²SCAN.", "Band gap (r²SCANh): 2.52 eV, direct, at M. The valence bands are as high at A, to within 0.01 eV. r²SCAN+U+rVV10's own gap is 1.81 eV, and direct.", "Moments in r²SCANh: V 0.68 (0.67 before) μB, with a net moment of 0.00 μB per formula unit."]}, "run_times": {"this_calculation": ["r²SCANh single point with band energies (14 atoms, 54 k-points, bands at 5 k-points, spin-polarised): 88 s on 16 vCPUs (AMD EPYC)."]}}